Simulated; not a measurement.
{"film": "amorphous In–Ga–Zn oxide (In:Ga:Zn = 1:2:1)", "defect": "one added H", "method": "Plane-wave PAW DFT in VASP 6.6.1, with the potentials In_d, Ga_d_GW, Zn, O and H, at 450 eV, in a periodic amorphous cell of about 72 metal atoms, made self-consistent at the one k-point (¼, ¼, ¼). Each run begins with a rough one in PBEsol, which in a charged cell gives a BRMIX warning, as it starts from neutral atoms. Every run is a single point at a structure that r²SCAN relaxed in our DFT code, in a cell that a learned potential had quenched. A defect's structure is a minimum from a search about one site. It needn't be the lowest there, nor its charge the stable one. The cell has one defect for about 100 O, and a uniform background cancels any charge. Its O are matched to the perfect film's by the least movement, which also names any vacant site, and a distance from the defect is from the nearest of that site and its H. r²SCAN and LAK are meta-GGAs, and HSE06 is a screened hybrid. A shift is a core electron's binding energy, as XPS sees it, less its element's mean in the perfect cell. An initial-state shift has no hole, and is that of the depth of r²SCAN's 1s level, for the metals too. A shift with the hole comes from the cost in total energy of taking an electron from one atom's O 1s, In 3d, Ga 2p or Zn 2p shell and out of the cell, while the valence electrons relax, without spin, and the atoms and the other core electrons are held. That cost less the 1s level's depth is set against its mean over eight O, or two atoms of that metal, drawn at random from the perfect cell, and the difference is added to the initial-state shift. A defect's cell is aligned with the perfect one on the levels of the half of the atoms that lie furthest from the defect. The atoms described are any hydroxyl's O, the nearest metal to any H on metal and, where electrons are trapped, the nearby metal or pair of metals whose spheres gain most s electrons in r²SCAN. Beside an H, those must also match the metals that hold the electrons in our DFT code. If that leaves no O or no metal, the most changed one is added, which is that within 4 Å whose 1s level the defect moves most, up or down. In, Ga and Zn count as bonded to O within 2.65, 2.35 and 2.5 Å, and to H within 2.45, 2.2 and 2.25, and H to O within 1.3.", "film's_making": "The film is modelled by 8 cubic, periodic and stoichiometric cells of 171 atoms, with no surface and no hydrogen of their own. A learned potential cooled each from a melt, at 10 K/ps from 1,900 to 700 K, at no pressure. r²SCAN relaxed the cells to zero pressure, though a cube keeps a shear stress of about 1 GPa, and aged them: it put a vacancy (neutral, and +2) or a proton at each O, or a hydride beside each metal atom, relaxed, undid that and relaxed again, and kept any form that was over 0.04 eV lower with no O–O or metal–metal bond. A wider search can still find lower ones. A sputtered or ALD film isn't made so, and its structure may differ.", "known_errors": "An initial-state shift can have the wrong sign beside a defect: in our first 450 or so defects, r²SCAN's hole added 0.4 to 1.0 eV at a hydroxyl, and took 0.3 to 1.0 eV from a metal with trapped electrons, 0.2 ± 0.1 from a hydride's metal and 0.1 ± 0.2 from an O beside a vacancy. Beside a charged defect that was alone, with no free carriers, the shifts would be roughly 0.2 eV higher for each positive charge and lower for each negative one, which can be 100% of them, and that isn't added. The few drawn atoms leave the zero of the shifts with a hole unsure by about 0.04 eV, or 8% of a shift of 0.5 eV. In five defects' cells, a cutoff of 600 eV or four k-points moved r²SCAN's shifts by at most 0.01 eV, or 2% of their mean size. Between gases, such shifts were within about 5% of those of PySCF with all electrons, though each metal had only two or three gases. No larger cell was tried, and no second code has repeated a film.", "lab_check": "Against hydroxyls' measured O 1s shifts in eight crystalline hydroxides and oxyhydroxides, r²SCAN's were 14% (0.16 eV) off on average, mostly too small, which passes our bar of 25%. LAK's and HSE06's were 12% off. In amorphous InGaZnO₄, ZnGa₂O₄ and ZnAl₂O₄, seven separations of O 1s from a metal's line, less the same in that metal's own oxide, were 92% (0.23 eV) off in r²SCAN, which misses that bar, though the sources themselves scatter by 0.1 to 0.3 eV. The shifts of metal–metal bonds in GaSe and InSe had the right sign and were 33% too small, but are too few for a test. No shift at a vacancy or a hydride was checked.", "series": "XPS shifts: added H atoms in amorphous In–Ga–Zn oxide (In:Ga:Zn = 1:2:1)", "cell": {"name": "cell 3, site 118", "atoms_with_no_defect": "In18 Ga36 Zn18 O99", "side_Å": 12.83, "film's_density_g/cm³": 5.66}, "charge": "+1", "hydrogen_is": "a hydroxyl", "atoms_within_4_Å_of_the_defect_or_described_below,_by_their_numbers_in_this_cell,_xyz_in_Å": "H 171: 0.00 0.00 0.00; O 84: 0.24 -0.60 0.75; O 110: 0.06 0.37 -1.64; Zn 69: -1.57 -1.20 1.28; Ga 50: 1.27 0.34 2.00; In 10: 2.07 0.66 -1.11; O 128: 1.61 1.68 0.76; O 118: -1.86 2.01 -0.21; Ga 49: -0.85 1.97 -1.75; In 7: -0.80 -1.45 -2.22; O 141: -2.25 -1.85 -0.56; O 139: 2.35 -1.45 -1.28; Ga 25: 1.60 -2.77 -0.28; O 105: -2.57 0.22 2.08; O 123: 0.01 -3.19 -1.30; O 158: 0.15 0.50 3.46; O 97: 0.40 3.26 -1.28; O 134: 1.69 -2.77 1.53; O 162: -1.19 -2.97 1.78; Ga 32: -1.54 1.27 3.21; O 136: 2.90 -0.34 2.45; Zn 62: -3.50 1.62 0.74", "atoms": [{"line": "O 1s of atom 84", "is": "a hydroxyl's O", "neighbours_(and_how_many_O_each_metal_has)": "Ga at 1.87 Å (4 O), Zn at 1.98 Å (4 O); H at 0.987 Å", "from_the_defect_Å": 0.99, "in_the_perfect_film": "Ga at 1.86 Å (4 O), Zn at 1.97 Å (4 O), Ga at 2.14 Å (5 O), In at 2.37 Å (6 O)", "moved_from_there_Å": 0.48, "initial-state_shift_in_r²SCAN_eV": 0.71, "of_which_the_change_from_the_perfect_film_eV": 0.81, "shift_with_the_hole_eV": {"r²SCAN": 1.41, "LAK": 1.54, "HSE06": 1.43}}, {"line": "In 3d of atom 10", "is": "the most changed metal within 4 Å", "neighbours": "O at 2.07, 2.09, 2.14, 2.18 and 2.28 Å; nearest metal Ga at 2.88 Å", "from_the_defect_Å": 2.44, "in_the_perfect_film": "O at 2.07, 2.12, 2.15, 2.19, 2.37 and 2.47 Å; nearest metal Ga at 2.95 Å", "moved_from_there_Å": 0.25, "initial-state_shift_in_r²SCAN_eV": 0.4, "of_which_the_change_from_the_perfect_film_eV": 0.35, "shift_with_the_hole_eV": {"r²SCAN": 0.42, "LAK": 0.44, "HSE06": 0.43}}], "other_atoms_within_4_Å": {"columns": "the atom (and its neighbours), its distance from the defect in Å, its initial-state shift in r²SCAN, and the change in that from the perfect film, in eV", "rows": ["O 110 (In2Ga) 1.69 0.30 0.38", "Zn 69 (4 O) 2.35 0.03 0.03", "Ga 50 (4 O) 2.39 0.41 0.23", "O 128 (InGa2) 2.44 0.35 0.28", "O 118 (InGaZn) 2.75 -0.33 0.05", "Ga 49 (4 O) 2.77 -0.25 0.18", "In 7 (5 O) 2.77 0.50 0.15", "O 141 (In3Zn) 2.97 0.27 -0.01", "O 139 (In2Ga) 3.04 -0.03 0.34", "Ga 25 (4 O, was 5 O) 3.21 0.33 0.21", "O 105 (GaZn3) 3.31 0.48 0.02", "O 123 (In3Ga) 3.45 0.96 0.20", "O 158 (Ga3) 3.50 0.69 0.01", "O 97 (In2Ga) 3.52 -0.29 0.10", "O 134 (InGa2) 3.59 0.10 0.29", "O 162 (InGaZn) 3.66 -0.74 0.07", "Ga 32 (4 O) 3.78 0.07 -0.03", "O 136 (InGa2) 3.81 0.38 0.05", "Zn 62 (5 O) 3.92 -0.26 -0.04"]}, "initial-state_shifts_in_r²SCAN_of_the_cell's_98_O_other_than_a_hydroxyl's": {"mean_change_from_the_perfect_film_of_the_12_within_4_Å_eV": 0.15, "greatest_eV": {"here": 0.96, "at_the_same_sites_in_the_perfect_film": 0.86}, "number_over_+0.8_eV": {"here": 2, "at_the_same_sites_in_the_perfect_film": 1}}, "rough_addition_to_the_shifts_beside_the_defect_if_it_were_alone,_with_no_background_or_free_carriers,_as_a_point_charge_in_the_film's_calculated_static_permittivity_eV": 0.21, "mean_seconds_for_one_hole_on_16_vCPUs,_with_the_last_two_starting_from_r²SCAN's_orbitals": {"the start in PBEsol": 295, "r²SCAN": 450, "LAK": 516, "HSE06": 3016}, "run_times": ["r²SCAN ground state, with core levels and field gradients, in VASP, 2 runs (171 to 172 atoms): 700 to 829 s each on 16 vCPUs (Intel Xeon).", "single points with a core hole in r²SCAN, then LAK, then HSE06, in VASP, 2 runs (172 atoms): 2,643 to 5,916 s each on 16 vCPUs (AMD EPYC, Intel Xeon).", "LAK ground state, with core levels and field gradients, in VASP (172 atoms): 647 s on 16 vCPUs (AMD EPYC).", "HSE06 ground state, with core levels and field gradients, in VASP (172 atoms): 2,749 s on 16 vCPUs (Intel Xeon)."]}